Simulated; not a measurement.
{"formula": "Cu2Ge2As3P", "space_group": "C2", "property": "electric field gradients and quadrupole couplings", "method": {"name": "r²SCAN", "program": "dft", "known_error": "In our tests on 74 crystals, 83 quadrupole couplings of various elements lay typically 10% from the measured ones, and within 25% four times in five, though small ones can be far off."}, "notes": ["The gradients are for atoms at rest. Vzz is the tensor's principal value of largest size. A coupling is the size of eQVzz/h, for the isotope's tabulated quadrupole moment Q (Stone, IAEA, INDC(NDS)-0833, 2021). A site's number counts its element's sites in the structure's order."], "caution": "Some of these results are doubtful; see the notes after them.", "structure": {"cell": {"a": 12.045, "b": 5.579, "c": 5.443, "beta": 116.07}, "sites": [["Cu", "4c", 0.1179, 0, 0.8554], ["Ge", "4c", 0.1239, 0.517, 0.379], ["As", "2a", 0, 0.2488, 0], ["As", "4c", 0.2497, 0.2646, 0.772], ["P", "2b", 0, 0.7692, 0.5]], "relaxed_in": "r²SCAN", "starting_structure": "a calculated one from the Open Quantum Materials Database"}, "values": {"sites": {"Cu": {"Vzz_1e21_V_per_m2": -2.07, "asymmetry": 0.36, "Vzz_axis": "towards a neighbouring P", "isotope": "63Cu", "quadrupole_coupling_size_MHz": 11.0, "highest_NQR_line_MHz": 5.64}, "Ge": {"Vzz_1e21_V_per_m2": -1.06, "asymmetry": 0.52, "isotope": "73Ge", "quadrupole_coupling_size_MHz": 5.0, "highest_NQR_line_MHz": 0.816}, "As1": {"Vzz_1e21_V_per_m2": 11.9, "asymmetry": 0.95, "isotope": "75As", "quadrupole_coupling_size_MHz": 89.2, "highest_NQR_line_MHz": 50.9}, "As2": {"Vzz_1e21_V_per_m2": -13.7, "asymmetry": 0.71, "isotope": "75As", "quadrupole_coupling_size_MHz": 103, "highest_NQR_line_MHz": 55.8}, "P": {"Vzz_1e21_V_per_m2": -6.1, "asymmetry": 0.91}}}, "ground_state": {"method": "r²SCAN", "program": "dft", "energy_above_hull_meV_per_atom": 50, "magnetic_order": "none"}, "notes_on_the_results": {"notes": ["By Löwdin's projections, Cu's d orbitals hold 9.66 electrons, and dxy + dx²−y² − (dxz + dyz)/2 − dz² is +0.02, with z along the axis of Vzz. These counts move charge from anions to cations, so they compare only between sites with like neighbours, and to about 0.03 electron. A positive imbalance makes Vzz more positive, but uneven p orbitals, which aren't counted, often outweigh it.", "At Ge, As1, As2 and P, a coarser mesh of k-points may change the gradient by up to a quarter, or by 0.04 × 10²¹ V/m² where it is small.", "Where the asymmetry is near 1, Vzz's sign and axis say little."]}, "run_times": {"this_property": ["r²SCAN single point with electric field gradients, 2 runs (8 atoms): 15 s (1,152 k-points) and 31 s (2,592 k-points) on 16 vCPUs (AMD EPYC).", "r²SCAN single point (8 atoms, 576 k-points): 16 s on 16 vCPUs (AMD EPYC).", "Together these used 17 vCPU-minutes."]}}